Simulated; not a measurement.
{"material": "amorphous Ga₀.₆Zr₀.₄O₁.₄₆N₀.₁₆ on monolayer WSe₂", "family": "amorphous insulators on monolayer channels", "design": {"channel": "WSe2", "host": "Ga", "guest": "Zr", "share": 0.4, "nitrogen": 0.1}, "what": "one cell of amorphous Ga₀.₆Zr₀.₄O₁.₄₆N₀.₁₆", "formula": "Ga27Zr18N7O66", "method": "Quenched from the melt with the learned potential PET-MAD, which also gave the vibrations, and relaxed with its cell in r²SCAN (our DFT code). The gap with vibrations is from one snapshot, so its difference from the gap at rest is noisy. A gap is at Γ. It passes over one filled level for every 20 anions, and up to as many empty ones that are spread over fewer than ten atoms. The optical permittivity is from r²SCAN in VASP.", "check_against_measurements": {"summary": "This method failed its check, against 20 barriers for holes by photoemission on MoS₂ and WS₂ of one or more layers. A change of insulator was 1.31 eV off (root mean square), where 0.5 was allowed and predicting no change gives 1.28. The values were 1.0 eV off, and the worst, one each of TiO₂ and ZnO, 2.5 eV. Three changes of channel on silica were 0.95 eV off, against 0.57. Six conduction edges by internal photoemission were from 0.4 eV too low to 1.4 eV too high. These figures are from before hydrogen was tethered to the anions in the melt. The channel's gap, which the barrier for electrons subtracts, is unchecked, as are the density, the permittivity and the bonds.", "properties": {}}, "caveats": ["By our own rule, a cell is partly crystallised if its cations' strongest Bragg peak is over half a perfect crystal's. Glassy ones have 0.15 to 0.4 of it, and some lie between.", "The hybrid's gaps of these glasses can miss those of real films by about 2 eV either way. Silica's is 9.9 eV against a measured 8.9 (Afanas'ev and Stesmans, 2000)."], "quench_ps": 13.8, "partly_crystallised": false, "density_g_cm3": 5.052, "optical_permittivity_zz": 3.995, "gap_ev": {"r2scan": 3.592, "hse06": 4.648, "dielectric_dependent_pbe0": 5.392, "dielectric_dependent_pbe0_with_vibrations": 5.073}, "cations": {"Ga": {"anions_around": 4.259, "median_bond_angstrom": 1.885}, "Zr": {"anions_around": 6.5, "median_bond_angstrom": 2.152}}, "largest_force_left_ev_angstrom": 0.812, "structure_from_learned_potential": {"lattice_angstrom": [[11.627, 0.0, 0.0], [0.0, 11.627, 0.0], [0.0, 0.0, 11.627]], "sites_fractional": [["Ga", 0.243, 0.6025, 0.621], ["O", 0.2617, 0.3817, 0.4309], ["Ga", 0.1631, 0.4093, 0.3057], ["O", 0.9305, 0.6464, 0.3836], ["O", 0.006, 0.4136, 0.3345], ["O", 0.1162, 0.2117, 0.4277], ["O", 0.6518, 0.9376, 0.3081], ["Ga", 0.3536, 0.9484, 0.266], ["O", 0.6216, 0.8253, 0.9954], ["Ga", 0.6483, 0.2878, 0.7701], ["N", 0.5607, 0.1087, 0.0923], ["O", 0.9655, 0.2894, 0.1272], ["O", 0.7001, 0.966, 0.6203], ["N", 0.1111, 0.9555, 0.1201], ["Zr", 0.0723, 0.7786, 0.8136], ["O", 0.1843, 0.6394, 0.4734], ["O", 0.7881, 0.2278, 0.0069], ["O", 0.5874, 0.7585, 0.481], ["O", 0.5693, 0.1681, 0.6742], ["O", 0.2029, 0.8251, 0.9158], ["O", 0.1348, 0.0841, 0.6136], ["O", 0.5222, 0.7144, 0.1965], ["O", 0.3286, 0.1811, 0.5141], ["O", 0.9487, 0.3979, 0.9232], ["O", 0.4002, 0.3859, 0.9449], ["Ga", 0.4738, 0.7788, 0.063], ["Zr", 0.0731, 0.4853, 0.821], ["O", 0.9969, 0.1087, 0.9385], ["Ga", 0.5838, 0.069, 0.2483], ["Ga", 0.2257, 0.8633, 0.0676], ["Zr", 0.7567, 0.655, 0.4558], ["O", 0.3922, 0.5419, 0.5842], ["Zr", 0.4763, 0.2783, 0.0733], ["O", 0.43, 0.2814, 0.2424], ["O", 0.8016, 0.4814, 0.4544], ["O", 0.4431, 0.99, 0.8645], ["Ga", 0.7593, 0.8835, 0.9316], ["Zr", 0.8293, 0.854, 0.6436], ["O", 0.5296, 0.3886, 0.7179], ["O", 0.9904, 0.6213, 0.134], ["O", 0.6138, 0.3989, 0.0579], ["Ga", 0.2977, 0.2736, 0.8773], ["Ga", 0.4306, 0.0373, 0.0128], ["O", 0.1939, 0.5403, 0.2342], ["Zr", 0.798, 0.5903, 0.79], ["O", 0.737, 0.325, 0.6369], ["N", 0.3788, 0.9145, 0.1056], ["O", 0.5889, 0.4482, 0.2862], ["Zr", 0.5099, 0.6812, 0.6144], ["O", 0.4378, 0.0722, 0.3143], ["Ga", 0.6723, 0.1328, 0.9767], ["O", 0.6679, 0.1763, 0.3295], ["O", 0.7039, 0.6761, 0.2936], ["Ga", 0.0016, 0.1533, 0.5285], ["Ga", 0.8985, 0.6907, 0.0218], ["Ga", 0.0592, 0.9466, 0.6351], ["Zr", 0.3449, 0.8534, 0.7857], ["Ga", 0.0489, 0.7276, 0.4494], ["Ga", 0.0229, 0.2563, 0.9781], ["N", 0.8969, 0.8529, 0.0038], ["O", 0.2461, 0.7212, 0.14], ["Zr", 0.5468, 0.4757, 0.9024], ["Ga", 0.5704, 0.795, 0.3262], ["Ga", 0.0787, 0.9539, 0.275], ["O", 0.4214, 0.7527, 0.9124], ["O", 0.1247, 0.8136, 0.3402], ["O", 0.6965, 0.0179, 0.8685], ["O", 0.401, 0.9767, 0.6522], ["O", 0.3935, 0.8211, 0.3476], ["O", 0.1867, 0.4489, 0.6723], ["O", 0.8873, 0.2345, 0.4412], ["N", 0.5068, 0.3394, 0.4859], ["O", 0.5369, 0.5986, 0.0172], ["O", 0.147, 0.3198, 0.8927], ["O", 0.8132, 0.8429, 0.4576], ["O", 0.3455, 0.1772, 0.001], ["O", 0.154, 0.5572, 0.9509], ["O", 0.7766, 0.594, 0.983], ["Ga", 0.6161, 0.4156, 0.5766], ["O", 0.1752, 0.2675, 0.2324], ["Zr", 0.2946, 0.1865, 0.3405], ["Zr", 0.8078, 0.3929, 0.0252], ["Zr", 0.8047, 0.0063, 0.4079], ["O", 0.6271, 0.565, 0.5533], ["O", 0.718, 0.4245, 0.8524], ["Zr", 0.88, 0.3809, 0.5595], ["Zr", 0.1921, 0.3015, 0.5858], ["O", 0.345, 0.724, 0.6684], ["O", 0.7502, 0.7812, 0.8067], ["O", 0.8033, 0.4825, 0.1826], ["O", 0.5328, 0.8229, 0.7275], ["O", 0.009, 0.8041, 0.5791], ["O", 0.1851, 0.8877, 0.7151], ["O", 0.3975, 0.5806, 0.3505], ["O", 0.9572, 0.9042, 0.7603], ["O", 0.807, 0.6806, 0.6297], ["Ga", 0.9925, 0.9806, 0.023], ["Ga", 0.5713, 0.3017, 0.3393], ["O", 0.9202, 0.0207, 0.5574], ["O", 0.9154, 0.487, 0.7029], ["Zr", 0.6326, 0.5624, 0.1739], ["N", 0.9446, 0.045, 0.308], ["Ga", 0.2915, 0.0831, 0.6427], ["O", 0.0222, 0.2864, 0.6234], ["Ga", 0.4487, 0.2632, 0.6274], ["Ga", 0.5808, 0.7452, 0.8632], ["Zr", 0.2763, 0.689, 0.3197], ["Ga", 0.9269, 0.5379, 0.2663], ["N", 0.3121, 0.2327, 0.719], ["O", 0.5738, 0.2346, 0.8989], ["O", 0.5971, 0.6085, 0.7807], ["O", 0.1305, 0.6427, 0.7306], ["Ga", 0.4051, 0.4627, 0.4468], ["Zr", 0.9928, 0.2269, 0.2863], ["O", 0.2231, 0.0283, 0.3178], ["Zr", 0.5708, 0.0037, 0.7262], ["Ga", 0.1475, 0.6027, 0.0963], ["O", 0.9547, 0.6467, 0.8652]]}, "structure_after_r2scan": {"lattice_angstrom": [[11.633, -0.302, -0.032], [-0.302, 11.945, 0.133], [-0.032, 0.133, 11.075]], "sites_fractional": [["Ga", 0.2418, 0.5889, 0.6407], ["O", 0.2435, 0.3771, 0.4395], ["Ga", 0.1321, 0.3984, 0.3112], ["O", 0.9342, 0.6146, 0.4457], ["O", 0.9826, 0.4221, 0.3578], ["O", 0.0828, 0.189, 0.403], ["O", 0.646, 0.9653, 0.3109], ["Ga", 0.3481, 0.947, 0.2428], ["O", 0.5945, 0.8333, 0.974], ["Ga", 0.702, 0.3168, 0.7636], ["N", 0.5647, 0.1052, 0.0668], ["O", 0.9665, 0.3304, 0.1303], ["O", 0.7274, 0.9704, 0.5958], ["N", 0.0827, 0.8669, 0.1002], ["Zr", 0.069, 0.7687, 0.8038], ["O", 0.1749, 0.6158, 0.49], ["O", 0.8059, 0.1819, 0.1171], ["O", 0.601, 0.7611, 0.4547], ["O", 0.5991, 0.1799, 0.6843], ["O", 0.2135, 0.8368, 0.8753], ["O", 0.0881, 0.1409, 0.6556], ["O", 0.5531, 0.7285, 0.1947], ["O", 0.2877, 0.1651, 0.4943], ["O", 0.9468, 0.3587, 0.9074], ["O", 0.4112, 0.363, 0.9459], ["Ga", 0.4677, 0.7557, 0.0519], ["Zr", 0.0734, 0.464, 0.8291], ["O", 0.0313, 0.1205, 0.0516], ["Ga", 0.5784, 0.0891, 0.2394], ["Ga", 0.2261, 0.8431, 0.0447], ["Zr", 0.7515, 0.6645, 0.4552], ["O", 0.3861, 0.5281, 0.6348], ["Zr", 0.4783, 0.2651, 0.0879], ["O", 0.3834, 0.2959, 0.2389], ["O", 0.7741, 0.4818, 0.4327], ["O", 0.4528, 0.9901, 0.8326], ["Ga", 0.7435, 0.8837, 0.942], ["Zr", 0.8454, 0.8576, 0.647], ["O", 0.5553, 0.3783, 0.7497], ["O", 0.9783, 0.6306, 0.1641], ["O", 0.6106, 0.3868, 0.0502], ["Ga", 0.3058, 0.2565, 0.8777], ["Ga", 0.4422, 0.0226, 0.9918], ["O", 0.1912, 0.5337, 0.2549], ["Zr", 0.7951, 0.612, 0.8139], ["O", 0.76, 0.3618, 0.617], ["N", 0.3782, 0.8992, 0.084], ["O", 0.5638, 0.4777, 0.2846], ["Zr", 0.4931, 0.6803, 0.5794], ["O", 0.4223, 0.0797, 0.2835], ["Ga", 0.7115, 0.1174, 0.9948], ["O", 0.6047, 0.2399, 0.2538], ["O", 0.7671, 0.6536, 0.2731], ["Ga", 0.9692, 0.1609, 0.5216], ["Ga", 0.888, 0.7219, 0.0626], ["Ga", 0.0709, 0.9879, 0.6599], ["Zr", 0.3575, 0.8568, 0.7519], ["Ga", 0.0527, 0.7121, 0.4864], ["Ga", 0.0465, 0.2671, 0.0032], ["N", 0.8456, 0.8722, 0.062], ["O", 0.251, 0.7083, 0.1411], ["Zr", 0.5492, 0.475, 0.9038], ["Ga", 0.5521, 0.8263, 0.3162], ["Ga", 0.0822, 0.908, 0.2642], ["O", 0.4122, 0.7454, 0.8835], ["O", 0.1293, 0.7907, 0.362], ["O", 0.7088, 0.0193, 0.8663], ["O", 0.4465, 0.997, 0.6064], ["O", 0.3886, 0.8262, 0.3389], ["O", 0.1736, 0.4294, 0.6775], ["O", 0.8532, 0.1581, 0.3958], ["N", 0.4983, 0.3525, 0.4985], ["O", 0.5143, 0.5945, 0.0263], ["O", 0.1621, 0.3099, 0.8969], ["O", 0.8366, 0.8263, 0.4545], ["O", 0.3535, 0.156, 0.9988], ["O", 0.1243, 0.5301, 0.9793], ["O", 0.7568, 0.6384, 0.0038], ["Ga", 0.6458, 0.4273, 0.5221], ["O", 0.1489, 0.2704, 0.2166], ["Zr", 0.2598, 0.1744, 0.3185], ["Zr", 0.8114, 0.3513, 0.0369], ["Zr", 0.8193, 0.9832, 0.3898], ["O", 0.617, 0.5721, 0.5527], ["O", 0.7366, 0.454, 0.8673], ["Zr", 0.9122, 0.4492, 0.5474], ["Zr", 0.178, 0.2807, 0.5919], ["O", 0.3318, 0.7358, 0.627], ["O", 0.7513, 0.7998, 0.8028], ["O", 0.7911, 0.4642, 0.168], ["O", 0.5352, 0.8195, 0.6914], ["O", 0.0298, 0.7952, 0.6185], ["O", 0.2247, 0.9593, 0.67], ["O", 0.4002, 0.6053, 0.4154], ["O", 0.9746, 0.9176, 0.7765], ["O", 0.8067, 0.6857, 0.6361], ["Ga", 0.9693, 0.9745, 0.0761], ["Ga", 0.5178, 0.3355, 0.331], ["O", 0.948, 0.0022, 0.5433], ["O", 0.9317, 0.5155, 0.7166], ["Zr", 0.6442, 0.5708, 0.1598], ["N", 0.9526, 0.0034, 0.2661], ["Ga", 0.3246, 0.0821, 0.6309], ["O", 0.9919, 0.3081, 0.5779], ["Ga", 0.4768, 0.2749, 0.6554], ["Ga", 0.5733, 0.7507, 0.838], ["Zr", 0.2685, 0.6807, 0.3342], ["Ga", 0.891, 0.5355, 0.2787], ["N", 0.328, 0.2258, 0.7115], ["O", 0.7394, 0.2435, 0.9001], ["O", 0.6065, 0.6122, 0.7897], ["O", 0.1436, 0.6287, 0.7573], ["Ga", 0.3803, 0.4609, 0.4843], ["Zr", 0.9659, 0.1858, 0.2436], ["O", 0.2105, 0.0111, 0.2802], ["Zr", 0.5962, 0.0133, 0.702], ["Ga", 0.1281, 0.601, 0.1176], ["O", 0.9477, 0.6865, 0.8969]]}, "run_times": ["r²SCAN and HSE06 on the channel in our DFT code, 2 runs (3 to 12 atoms): 24 to 45 s each on 16 vCPUs (AMD EPYC, Intel Xeon).", "melt, quench and vibrations of the glass with PET-MAD, 6 runs (118 atoms): 2,119 to 3,354 s each on 4 vCPUs (AMD EPYC).", "r²SCAN relaxation of the glass in our DFT code, 6 runs (118 atoms): 194 to 654 s each on 16 vCPUs (AMD EPYC).", "levels of the glass in our DFT code, once with HSE06 and twice with dielectric-dependent PBE0, 6 runs (118 atoms): 356 to 758 s each on 16 vCPUs (AMD EPYC, Intel Xeon).", "melt and quench of the film with PET-MAD, 16 runs (143 atoms): 2,160 to 3,757 s each on 4 vCPUs (AMD EPYC).", "relaxation of the sheet on the film with PET-MAD and D3, 16 runs (179 atoms): 588 to 1,234 s each on 4 vCPUs (AMD EPYC).", "r²SCAN+rVV10 relaxation of the stack in our DFT code, 16 runs (179 atoms): 93 to 148 s each on 16 vCPUs (AMD EPYC, Intel Xeon)."]}